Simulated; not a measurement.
{"step": "BHOC(CF3)(CHC(CF3)(O))* → BOC(CF3)(CHC(CF3)(O))* + H*", "face": "Ir(111)", "about": "Part of a network of reactions for the thermal atomic layer deposition of Ir on itself. The slab was cut from the crystal at rev-vdW-DF2's lattice (a = 3.859 Å), and is 11.1 Å thick, with its lowest 67% of atoms held. In rev-vdW-DF2's tests of this slab with Cl, CO and an adatom, a finer k-mesh than the energies' moved an energy of adsorption by up to 0.02 eV (1.0%), a wider cell (where the site was the same) by 0.05 eV (2.3%), and more held layers by 0.06 eV (2.9%), where the percentages are of those energies' mean size.", "method": "Plane-wave PAW DFT in our DFT code. rev-vdW-DF2 made the structures and vibrations, from starts that learned potentials proposed, and r²SCAN+rVV10, optB88-vdW and RPBE are single points on those structures. optB88-vdW is close kin to rev-vdW-DF2, so their agreement shows little, and RPBE has no dispersion, so it binds large fragments too weakly. A star marks what is adsorbed. Each fragment is alone in its cell on a clean face, where a film that grows is crowded and rough. Energies are electronic, with no zero-point energy unless they say so. The slab is Ir150, with its lowest 100 atoms held, in a cell of 1.61 nm² by 27.5 Å, with a dipole correction. Its k-mesh is 2×2 shifted for structures and 3×3 shifted for energies, which are extrapolated from a Gaussian smearing of 0.2 eV. Each energy had a search for lower electronic states. rev-vdW-DF2's also tested for a magnet, and the other methods have spin only where it found one. Wavenumbers are with the slab held still, so by the reduced mass the stretch of a bond to one of its atoms is too low, by up to about half where that atom is much the lighter. Reactants and products are each at their lowest found, and apart, from runs that aren't among those timed here. Atoms count as bonded within 1.22 times the sum of their covalent radii plus 0.1 Å, and hollows of different stacking aren't told apart.", "search": "The learned potential PET-MAD began 18 scans and 40 guesses with the bonds half made, and refined the lowest, which it also tried at 24 other places. Another learned potential climbed from 32 copies of the lowest tops. DFT tried 2 of the lowest paths, and a lower one may exist. Moves between sites and conformers are taken to be faster than the step. One calculator jumped between all these structures, which is the likely cause of any warning on its trajectory's energy.", "known_errors": ["Against 15 barriers of small molecules on Ru, Rh, Ir and NiAl, derived from measurements (three are those of functionals that match molecular beams, one of them RPBE), the mean absolute error was 0.41 eV (46% of the mean size) in rev-vdW-DF2, 0.50 (55%) in r²SCAN+rVV10, 0.35 (39%) in optB88-vdW and 0.16 (18%) in RPBE. On average rev-vdW-DF2 put the 7 from the gas 0.56 eV (77%) too low, the 5 splittings on the surface 0.29 eV (31%) too low and the 3 recombinations 0.28 eV (22%) too high. In rev-vdW-DF2, 29 differences between them of over 0.2 eV (0.87 on average) were 58% off, and 86% had the right sign. So rev-vdW-DF2 missed our pass mark (0.2 eV and 25%, with differences under 50% off and 85% right in sign). RPBE met it. Trends between faces are barely tested. No measured case had a halogen, a precursor or a large ligand, or was on Mo or a silicide.", "A random 162 steps were searched again on PET-MAD alone, about three times as hard and from another seed. In rev-vdW-DF2 its top was over 0.1 eV lower (about 14% of a typical barrier) in 24, and that much higher in 11. Only 10 of the lower ones were converged saddles that lead to the products, and those were at most 0.5 eV lower.", "As a test of the program alone, VASP made r²SCAN+rVV10 single points on the same structures for 1099 steps of smaller fragments without spin. Its barriers differed from our DFT code's by a mean 0.004 eV (0.6% of their mean size), and by at most 0.03."], "outcome": "The top is a saddle that was converged on DFT's forces, with a negative curvature along its mode. DFT relaxations from its two sides gave the structures before and after it. Those could stop at 0.05 eV/Å, so either may be a shelf and no true minimum.", "top_above_the_reactants_eV": {"rev-vdW-DF2": 0.21, "r²SCAN+rVV10": 0.11, "optB88-vdW": 0.38, "RPBE": 0.37, "range": "0.27 eV, 101% of their mean size (0.27 eV without RPBE)"}, "reaction_energy_eV": {"rev-vdW-DF2": -0.61, "r²SCAN+rVV10": -0.73, "optB88-vdW": -0.45, "RPBE": -0.47, "range": "0.28 eV, 50% of their mean size (0.28 eV without RPBE)", "signs": "agree"}, "rates": {"about": "By transition-state theory, at kT/h over the highest in free energy of the top and the two sides, with no tunnelling, diffusion or count of equivalent paths. Where two fragments meet, a constant is per site, and is to be multiplied by both coverages. The adsorbate's atoms vibrate harmonically on a rigid slab, with imaginary modes and those under 50 cm⁻¹ raised to that, which understates the entropy of what is loosely bound.", "°C": [200, 300, 400], "forward": {"rev-vdW-DF2_zero_point_change_to_the_top_eV": -0.16, "rev-vdW-DF2_prefactor_over_the_top_at_300_°C_per_s": "1.7e+12", "log10_rate_constant_per_s": {"rev-vdW-DF2": [11.6, 11.8, 11.9], "r²SCAN+rVV10": [12.7, 12.6, 12.6], "optB88-vdW": [9.8, 10.3, 10.6], "RPBE": [9.9, 10.4, 10.7], "range": [2.9, 2.3, 2.0], "range_without_RPBE": [2.9, 2.3, 2.0]}}, "backward": {"rev-vdW-DF2_zero_point_change_to_the_top_eV": -0.05, "rev-vdW-DF2_prefactor_over_the_top_at_300_°C_per_s": "4.2e+12", "log10_rate_constant_per_s": {"rev-vdW-DF2": [4.5, 5.9, 6.9], "r²SCAN+rVV10": [4.3, 5.7, 6.8], "optB88-vdW": [4.3, 5.8, 6.8], "RPBE": [4.2, 5.7, 6.7], "range": [0.3, 0.2, 0.2], "range_without_RPBE": [0.2, 0.2, 0.1]}}}, "in_rev-vdW-DF2": {"apart": {"BHOC(CF3)(CHC(CF3)(O))*": "B to 1 Ir; C to 1 Ir (×3); O to 1 Ir", "BOC(CF3)(CHC(CF3)(O))*": "B to 3 Ir; C to 1 Ir (×3); O to 1 Ir", "H*": "H to 1 Ir"}, "along_the_path": {"before": {"eV_against_the_top_on_the_structures_mesh": 0.0, "parting_B1–H2_Å": 1.46, "bonded": "B to 3 Ir; H to 1 Ir; O to 1 Ir (×2); C to 1 Ir (×3)"}, "top": {"eV_against_the_top_on_the_structures_mesh": 0.0, "parting_B1–H2_Å": 1.6, "bonded": "B to 3 Ir; H to 1 Ir; O to 1 Ir (×2); C to 1 Ir (×3)"}, "after": {"eV_against_the_top_on_the_structures_mesh": -0.11, "parting_B1–H2_Å": 2.37, "bonded": "B to 3 Ir; H to 1 Ir; O to 1 Ir (×2); C to 1 Ir (×3)"}}, "at_the_top": {"bonds_to_the_slab_Å": {"B1–Ir(s)": [2.04, 2.14, 2.22], "H2–Ir(s)": [1.69], "O3–Ir(s)": [2.28], "C4–Ir(s)": [2.09], "C5–Ir(s)": [2.17], "C7–Ir(s)": [2.16], "O8–Ir(s)": [2.01]}, "own_bonds_Å": {"B1–O3": 1.43, "O3–C4": 1.55, "C4–C5": 1.54, "C5–C7": 1.55, "C7–O8": 1.4, "C7–C9": 1.55, "C9–F10": 1.36, "C9–F11": 1.35, "C9–F12": 1.35, "C4–C13": 1.56, "C13–F14": 1.35, "C13–F15": 1.36, "C13–F16": 1.35}, "bader_charge_e": -0.7, "bader_charges_e": {"B1": 1.06, "O3": -1.15, "C4": 0.22, "C5": -0.09, "C7": 0.44, "O8": -0.89, "C9": 1.76, "F10": -0.63, "F11": -0.61, "F12": -0.64, "C13": 1.77, "F14": -0.61, "F15": -0.63, "F16": -0.64}, "work_function_eV": {"clean": 5.75, "with_it": 6.0}, "d_band_centre_of_the_bonded_atoms_when_clean_eV": -2.13, "largest_move_of_a_slab_atom_Å": 0.2, "wavenumbers_cm-1": "250i 50 64 67 72 87 133 155 164 202 225 248 282 329 364 366 397 401 460 477 504 509 518 523 527 544 574 613 625 660 697 704 778 848 931 953 963 993 1001 1066 1088 1103 1121 1151 1171 1207 1801 2948", "structure_Å": "B1 0.00 0.00 1.39; H2 -0.05 1.54 1.84; O3 -0.89 -0.86 2.11; C4 -0.61 -2.38 2.03; C5 -1.98 -3.08 2.05; H6 -2.70 -2.60 2.75; C7 -2.16 -4.62 2.03; O8 -3.53 -4.91 1.99; C9 -1.64 -5.50 3.20; F10 -2.09 -6.77 3.08; F11 -2.10 -5.02 4.38; F12 -0.30 -5.56 3.28; C13 0.39 -2.58 3.21; F14 -0.29 -2.82 4.36; F15 1.15 -1.48 3.42; F16 1.25 -3.59 3.01; Ir(s) -1.52 -0.48 -0.04; Ir(s) 1.44 -0.51 0.04; Ir(s) -0.04 1.87 0.19; Ir(s) 0.02 -2.82 0.08; Ir(s) -2.73 -2.80 0.03; Ir(s) -1.39 -5.19 0.10; Ir(s) -4.11 -5.20 0.09"}}, "notes": ["Whatever has over nine atoms other than H is in a wider cell than the rest. Each energy is taken against its own cell's clean slab."], "run_times": ["a search for a fragment's poses with the learned potential PET-MAD (166 atoms): 1,361 s on 16 vCPUs (AMD EPYC).", "a search for a step's saddles with the learned potential PET-MAD (166 atoms): 1,748 s on 16 vCPUs (AMD EPYC).", "rev-vdW-DF2 search for a saddle and its ends in our DFT code, with the learned potential PET-MAD choosing the steps (166 atoms): 1,704 s on 16 vCPUs (AMD EPYC).", "rev-vdW-DF2 relaxation of a slab in our DFT code (150 atoms): 177 s on 16 vCPUs (AMD EPYC).", "a run of our DFT code that needed more memory, 2 runs (150 to 166 atoms): 240 to 461 s each on 16 vCPUs (AMD EPYC, Intel Xeon).", "rev-vdW-DF2 single point on a slab in our DFT code, with a search for lower electronic states, 2 runs (150 to 166 atoms): 639 to 672 s each on 32 vCPUs (AMD EPYC).", "r²SCAN+rVV10 single point on a slab in our DFT code, with a search for lower electronic states, 2 runs (150 to 166 atoms): 447 to 1,036 s each on 16 vCPUs (AMD EPYC, Intel Xeon).", "optB88-vdW single point on a slab in our DFT code, with a search for lower electronic states, 2 runs (150 to 166 atoms): 182 to 362 s each on 16 vCPUs (AMD EPYC, Intel Xeon).", "RPBE single point on a slab in our DFT code, with a search for lower electronic states, 2 runs (150 to 166 atoms): 120 to 251 s each on 16 vCPUs (AMD EPYC).", "rev-vdW-DF2 single point on a slab in our DFT code, with a search for lower electronic states (150 atoms): 62 s on 16 vCPUs (AMD EPYC).", "searches for saddles and their ends with a learned potential, and not DFT (166 atoms): 32 s on one shared H100.", "rev-vdW-DF2 force constants of an adsorbate by finite differences in our DFT code, 3 runs (166 atoms): 1,581 to 1,908 s each on 16 vCPUs (AMD EPYC)."]}